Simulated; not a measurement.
{"formula": "Rb4BiNp3Te8", "space_group": "R-3m", "property": "band gap", "method": {"name": "HSE06, without phonons or spin–orbit coupling", "program": "dft", "known_error": "We have no test on such magnets, and in our tests on four magnetic dioxides of actinides HSE06 missed the measured gap by 0.3 eV on average."}, "notes": ["Whether the gap is direct is left open, since the calculated cell is nearly 4 copies of a smaller one, whose bands it folds together.", "Spin–orbit coupling, which is left out, may narrow this gap.", "In our tests on 266 insulators with bismuth, it took 0.45 eV off the gap in the median, and up to 1.7.", "HSE06 with spin–orbit coupling isn't set up here for magnets.", "The remaining notes are on the crystal's structure and ground state.", "A partly filled 5f shell has several states in r²SCAN, and a calculation can end in one that is up to 0.1 eV per atom above the lowest, with another gap and another ranking of the magnetic orders.", "The ground state's moments on neptunium are the spins alone, without the orbital moments that spin–orbit coupling brings. The real moments on neptunium, and their order, may be quite different, or they may vanish.", "The ground state's two gaps alone don't show whether spin–orbit coupling has inverted the bands.", "r²SCAN+rVV10 can choose the wrong magnetic order, or give one to a crystal that really has none."], "caution": "The crystal's structure or ground state is in some doubt; see the notes after the results.", "structure": {"cell": {"a": 9.214, "c": 25.284}, "sites": [["Rb", "3a", 0, 0, 0], ["Rb", "9e", 0.5, 0, 0], ["Bi", "3b", 0, 0, 0.5], ["Np", "9d", 0.5, 0, 0.5], ["Te", "6c", 0, 0, 0.2353], ["Te", "18h", 0.1668, 0.8332, 0.0979]], "relaxed_in": "r²SCAN+rVV10", "starting_structure": "a calculated one from the Alexandria database"}, "values": {"band_gap_eV": 1.79, "gap_type": null, "least_direct_gap_eV": null, "band_gap_with_spin_orbit_eV": null}, "ground_state": {"method": "r²SCAN+rVV10", "program": "dft", "energy_above_hull_meV_per_atom": 3, "band_gap_eV": 1.13, "band_gap_with_spin_orbit_eV": 0.47, "magnetic_order": "ferrimagnetic", "kind_of_order_is_decided_in_this_method": false}, "notes_on_the_results": {"notes": ["The remaining notes are on the crystal's structure and ground state.", "The magnetic order is undecided, since the states that were compared may fill their orbitals differently."]}, "run_times": {"this_property": ["HSE06 single point with band energies, 2 runs (16 atoms, 16 k-points, bands at 3 k-points, spin-polarised): 8.2 to 20 min each on 32 vCPUs.", "PBEsol+U single point, 2 runs (16 atoms, 9 k-points, spin-polarised): 12 s to 3.5 min each on 4 vCPUs (AMD EPYC).", "PBEsol+U search for the lowest filling of the orbitals (16 atoms, 9 k-points, spin-polarised, light settings): 3.4 min on 4 vCPUs (AMD EPYC).", "Together these used 15 vCPU-hours."]}}